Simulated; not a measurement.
{"material": "monolayer SnS on Ta(100)", "family": "contacts to monolayer semiconductors", "design": {"channel": "SnS", "contact": "Ta", "face": "(100)"}, "system": "monolayer SnS on Ta(100)", "channel": "SnS", "contact": "Ta", "contact_structure": "bcc", "contact_face": "(100)", "method": "One unstrained sheet on a slab of the contact, relaxed in r²SCAN+rVV10 by our DFT code, with 0.1 eV of Gaussian smearing, from a structure that the learned potential PET-MAD had chosen and relaxed. The free sheet's HSE06 band edges, with spin–orbit shifts from r²SCAN in VASP, are placed by the electrostatic potential at the sheet's innermost atoms. The values are the cells' weighted mean.", "check_against_measurements": {"summary": "Against published spectra of 18 monolayers on clean conductors (such as those of Bruix et al.), hole barriers were 0.20 eV off (root mean square, and 0.64 at worst), and the change from one channel to another 0.13 eV off, while three monolayer transistors' electron barriers (Xing et al. and Liu et al.) were 0.16 to 0.63 eV under the calculated ones. The change from one contact to another is much less sure: in those spectra it was 0.23 eV off, no better than predicting no change (0.20), and in devices, mostly of thicker flakes that were calculated as one sheet, it was 0.34 eV off against 0.42, a gain that rests on one laboratory's series, with only 5 of 14 large calculated changes measured at half their size or more. One more measured contact gave no result, as its relaxation didn't settle. A later comparison, with one spectrum each of MoSSe, WSSe, PtTe₂, phosphorene, arsenene and PbI₂ (such as that of Sakano et al.), was worse: their hole barriers were 0.38 eV off (0.73 for phosphorene), and a change of channel 0.41 eV, against 0.73 for predicting none. Beyond those, only the dichalcogenides of Mo and W, PtSe₂, InSe and GaSe were compared. The other properties, the metallic compounds and most of the other contacts weren't.", "properties": {"electron barrier": {"bar": "missed, with an error of 0.23 eV in a change of contact in spectra, against 0.20 for predicting no change, though it met the bar in devices and, over all the spectra, for a change of channel", "least_change_taken_as_resolved": "0.45 eV"}, "hole barrier": {"bar": "missed, with an error of 0.23 eV in a change of contact in spectra, against 0.20 for predicting no change, though it met the bar in devices and, over all the spectra, for a change of channel", "least_change_taken_as_resolved": "0.45 eV"}}, "failed": {"a barrier's change between two contacts, against spectra": "an error in a change of 0.23 eV, against a bar of 0.40 and 0.20 for predicting no change, though it beat that against devices"}}, "limits": "This is an ideal, clean and static contact to an undoped sheet, unlike a metal that is evaporated straight onto one. The free sheet's edges are moved rigidly, which leaves out the contact's screening of the gap and the mixing of their states. Barriers read from transistors can be far lower. Only pure Fe, Co and Ni have spin, and no charge density wave is looked for, though a contact's free top layer can relax into one. The sheet can shift one thin slab's work function by up to about 0.3 eV.", "caution": "Some of these results are doubtful; see the notes after them.", "definitions": "The electron barrier is the sheet's conduction edge less the Fermi level, and the hole barrier the Fermi level less its valence edge. The spacing is between the two facing planes of atoms. The work of separation parts the two without letting either relax.", "free_sheet": {"structure": "puckered", "lattice_A": [3.959, 4.351], "ionisation_energy_eV": 5.134, "electron_affinity_eV": 2.996}, "values": {"electron_barrier_eV": 0.95, "hole_barrier_eV": 1.188, "work_function_of_slab_underside_eV": 3.953, "vacuum_level_change_on_adding_sheet_eV": 0.533, "rigid_work_of_separation_J_per_m2": 4.95, "spacing_between_outer_planes_A": 1.877}, "cells": [{"contact_thickness": "5 planes", "contact_strains": [0.0058, -0.0146], "area_A2": 172.26, "weight": 0.5, "values": {"electron_barrier_eV": 0.956, "hole_barrier_eV": 1.182, "work_function_of_slab_underside_eV": 3.941, "vacuum_level_change_on_adding_sheet_eV": 0.548, "rigid_work_of_separation_J_per_m2": 4.946, "spacing_between_outer_planes_A": 1.874}, "largest_force_eV_per_A": 0.03, "structure_from_learned_potential": {"cell_A": [[-7.919, 8.701, 0.0], [-11.878, -8.701, 0.0], [0.0, 0.0, 26.109]], "symbols": ["Sn", "Sn", "S", "S", "Sn", "Sn", "S", "S", "Sn", "Sn", "S", "S", "Sn", "Sn", "S", "S", "Sn", "Sn", "S", "S", "Sn", "Sn", "S", "S", "Sn", "Sn", "S", "S", "Sn", "Sn", "S", "S", "Sn", "Sn", "S", "S", "Sn", "Sn", "S", "S", "Ta", "Ta", "Ta", "Ta", "Ta", "Ta", "Ta", "Ta", "Ta", "Ta", "Ta", "Ta", "Ta", "Ta", "Ta", "Ta", "Ta", "Ta", "Ta", "Ta", "Ta", "Ta", "Ta", "Ta", "Ta", "Ta", "Ta", "Ta", "Ta", "Ta", "Ta", "Ta", "Ta", "Ta", "Ta", "Ta", "Ta", "Ta", "Ta", "Ta", "Ta", "Ta", "Ta", "Ta", "Ta", "Ta", "Ta", "Ta", "Ta", "Ta", "Ta", "Ta", "Ta", "Ta", "Ta", "Ta", "Ta", "Ta", "Ta", "Ta", "Ta", "Ta", "Ta", "Ta", "Ta", "Ta", "Ta", "Ta", "Ta", "Ta", "Ta", "Ta", "Ta", "Ta", "Ta", "Ta", "Ta", "Ta", "Ta", "Ta"], "positions_A": [[-25.202, 4.53, 15.414], [-21.37, 5.889, 18.379], [-23.285, 4.055, 18.697], [-22.28, 6.176, 15.467], [-18.927, 1.709, 15.413], [-16.69, 2.34, 18.262], [-18.568, 0.577, 17.779], [-16.582, 2.368, 15.459], [-18.948, 5.18, 14.983], [-17.636, 6.09, 18.958], [-19.556, 4.149, 18.856], [-19.1, 6.698, 16.965], [-19.378, 8.624, 15.212], [-16.956, 11.01, 18.502], [-19.09, 9.812, 17.785], [-18.557, 11.997, 15.274], [-14.724, -0.073, 15.636], [-13.049, 2.728, 17.967], [-14.674, 0.658, 18.097], [-13.645, 2.756, 15.38], [-15.763, 5.699, 15.096], [-13.394, 7.338, 18.313], [-15.794, 5.09, 17.508], [-12.896, 8.028, 15.479], [-16.175, 9.003, 15.164], [-13.496, 11.262, 18.222], [-15.777, 8.904, 17.647], [-13.157, 10.751, 15.47], [-12.387, 5.615, 15.449], [-9.393, 7.45, 18.295], [-11.234, 5.763, 17.831], [-9.298, 6.682, 14.391], [-9.916, 9.436, 15.7], [-9.702, 10.86, 18.633], [-12.088, 9.38, 19.109], [-10.082, 11.972, 15.454], [-8.252, 3.458, 15.819], [-5.509, 7.003, 17.597], [-7.627, 5.747, 17.926], [-6.031, 7.338, 14.438], [-5.961, -4.453, 13.489], [-9.133, -4.974, 13.457], [-12.507, -5.461, 13.564], [-0.036, -0.104, 13.443], [-3.32, -0.628, 13.544], [-6.375, -1.084, 13.487], [-9.65, -1.558, 13.322], [-12.957, -2.079, 13.456], [-15.944, -2.632, 13.483], [-3.669, 2.668, 13.645], [-6.825, 2.234, 13.565], [-10.122, 1.767, 13.479], [-13.336, 1.22, 13.536], [-16.618, 0.62, 13.598], [-7.403, 5.404, 13.434], [-10.597, 4.826, 13.384], [-15.226, 2.422, 11.825], [-10.545, -6.81, 11.891], [-1.883, 1.333, 11.886], [-9.287, 6.792, 11.746], [-4.596, -2.464, 11.848], [-7.803, -3.0, 11.82], [-11.041, -3.539, 11.829], [-14.213, -4.077, 11.831], [-5.499, 4.087, 11.904], [-5.071, 0.822, 11.846], [-8.248, 0.306, 11.832], [-11.517, -0.225, 11.819], [-14.736, -0.764, 11.85], [-17.918, -1.362, 11.787], [-8.745, 3.53, 11.816], [-12.014, 2.993, 11.787], [-16.58, 0.544, 10.14], [0.0, 0.0, 10.14], [-3.217, -0.544, 10.14], [-10.641, 4.894, 10.14], [-5.939, -4.351, 10.14], [-9.156, -4.894, 10.14], [-12.373, -5.438, 10.14], [-3.712, 2.719, 10.14], [-6.929, 2.175, 10.14], [-6.434, -1.088, 10.14], [-9.651, -1.632, 10.14], [-12.868, -2.175, 10.14], [-16.085, -2.719, 10.14], [-7.424, 5.438, 10.14], [-10.146, 1.632, 10.14], [-13.363, 1.088, 10.14], [-17.941, -1.36, 8.454], [-9.28, 6.798, 8.454], [-4.578, -2.447, 8.454], [-12.002, 2.991, 8.454], [-15.219, 2.447, 8.454], [-10.517, -6.798, 8.454], [-1.856, 1.36, 8.454], [-5.073, 0.816, 8.454], [-8.29, 0.272, 8.454], [-7.795, -2.991, 8.454], [-11.012, -3.535, 8.454], [-14.229, -4.079, 8.454], [-5.568, 4.079, 8.454], [-8.785, 3.535, 8.454], [-11.507, -0.272, 8.454], [-14.724, -0.816, 8.454], [-7.424, 5.438, 7.0], [-10.641, 4.894, 7.0], [-5.939, -4.351, 7.0], [-13.363, 1.088, 7.0], [-16.58, 0.544, 7.0], [0.0, 0.0, 7.0], [-3.217, -0.544, 7.0], [-6.434, -1.088, 7.0], [-9.651, -1.632, 7.0], [-9.156, -4.894, 7.0], [-12.373, -5.438, 7.0], [-3.712, 2.719, 7.0], [-6.929, 2.175, 7.0], [-10.146, 1.632, 7.0], [-12.868, -2.175, 7.0], [-16.085, -2.719, 7.0]]}, "structure_after_dft": {"cell_A": [[-7.919, 8.701, 0.0], [-11.878, -8.701, 0.0], [0.0, 0.0, 26.109]], "symbols": ["Sn", "Sn", "S", "S", "Sn", "Sn", "S", "S", "Sn", "Sn", "S", "S", "Sn", "Sn", "S", "S", "Sn", "Sn", "S", "S", "Sn", "Sn", "S", "S", "Sn", "Sn", "S", "S", "Sn", "Sn", "S", "S", "Sn", "Sn", "S", "S", "Sn", "Sn", "S", "S", "Ta", "Ta", "Ta", "Ta", "Ta", "Ta", "Ta", "Ta", "Ta", "Ta", "Ta", "Ta", "Ta", "Ta", "Ta", "Ta", "Ta", "Ta", "Ta", "Ta", "Ta", "Ta", "Ta", "Ta", "Ta", "Ta", "Ta", "Ta", "Ta", "Ta", "Ta", "Ta", "Ta", "Ta", "Ta", "Ta", "Ta", "Ta", "Ta", "Ta", "Ta", "Ta", "Ta", "Ta", "Ta", "Ta", "Ta", "Ta", "Ta", "Ta", "Ta", "Ta", "Ta", "Ta", "Ta", "Ta", "Ta", "Ta", "Ta", "Ta", "Ta", "Ta", "Ta", "Ta", "Ta", "Ta", "Ta", "Ta", "Ta", "Ta", "Ta", "Ta", "Ta", "Ta", "Ta", "Ta", "Ta", "Ta", "Ta", "Ta"], "positions_A": [[-25.539, 4.605, 15.591], [-21.486, 4.34, 18.017], [-23.051, 2.565, 19.222], [-22.456, 6.079, 15.437], [-19.251, 1.887, 15.55], [-16.856, 1.385, 18.326], [-18.124, -0.744, 17.624], [-16.841, 2.07, 15.599], [-18.938, 5.174, 15.092], [-17.153, 6.874, 18.791], [-19.77, 2.37, 18.04], [-19.09, 5.959, 17.462], [-19.411, 8.418, 15.051], [-17.316, 11.225, 17.984], [-19.252, 9.648, 17.429], [-19.593, 11.635, 14.298], [-14.706, -0.218, 15.472], [-13.283, 2.405, 18.038], [-14.661, 0.081, 17.934], [-14.14, 2.754, 15.574], [-15.733, 5.695, 15.079], [-13.484, 5.908, 19.346], [-15.428, 5.392, 17.617], [-12.785, 7.992, 15.481], [-16.152, 8.86, 15.04], [-13.604, 10.396, 18.48], [-15.99, 8.957, 17.55], [-13.271, 10.853, 15.572], [-12.321, 5.618, 15.609], [-8.483, 6.508, 17.763], [-11.586, 4.953, 17.892], [-9.358, 6.827, 14.363], [-10.182, 9.475, 15.659], [-9.873, 9.222, 18.591], [-12.519, 8.239, 19.065], [-10.177, 11.978, 15.481], [-8.668, 3.546, 15.22], [-5.137, 5.757, 18.385], [-7.337, 5.127, 19.438], [-6.052, 7.479, 14.349], [-5.876, -4.458, 13.593], [-9.142, -5.058, 13.514], [-12.648, -5.36, 13.522], [-0.083, 0.007, 13.408], [-3.364, -0.506, 13.432], [-6.278, -1.141, 13.457], [-9.67, -1.66, 13.27], [-13.01, -2.24, 13.432], [-16.028, -2.66, 13.448], [-3.788, 2.61, 13.639], [-6.764, 2.109, 13.532], [-10.018, 1.604, 13.283], [-13.387, 1.265, 13.534], [-16.63, 0.657, 13.483], [-7.426, 5.549, 13.432], [-10.56, 4.912, 13.411], [-15.218, 2.448, 11.827], [-10.569, -6.778, 11.852], [-1.876, 1.385, 11.828], [-9.301, 6.831, 11.748], [-4.576, -2.489, 11.816], [-7.786, -3.048, 11.832], [-11.016, -3.557, 11.834], [-14.283, -4.078, 11.774], [-5.559, 4.084, 11.895], [-5.075, 0.819, 11.776], [-8.246, 0.214, 11.788], [-11.528, -0.275, 11.799], [-14.729, -0.779, 11.842], [-17.932, -1.335, 11.752], [-8.717, 3.54, 11.819], [-11.98, 3.0, 11.753], [-16.58, 0.544, 10.14], [0.0, 0.0, 10.14], [-3.217, -0.544, 10.14], [-10.641, 4.894, 10.14], [-5.939, -4.351, 10.14], [-9.156, -4.894, 10.14], [-12.373, -5.438, 10.14], [-3.712, 2.719, 10.14], [-6.929, 2.175, 10.14], [-6.434, -1.088, 10.14], [-9.651, -1.632, 10.14], [-12.868, -2.175, 10.14], [-16.085, -2.719, 10.14], [-7.424, 5.438, 10.14], [-10.146, 1.632, 10.14], [-13.363, 1.088, 10.14], [-17.941, -1.36, 8.472], [-9.28, 6.798, 8.472], [-4.578, -2.447, 8.472], [-12.002, 2.991, 8.472], [-15.219, 2.447, 8.472], [-10.517, -6.798, 8.472], [-1.856, 1.36, 8.472], [-5.073, 0.816, 8.472], [-8.29, 0.272, 8.472], [-7.795, -2.991, 8.472], [-11.012, -3.535, 8.472], [-14.229, -4.079, 8.472], [-5.568, 4.079, 8.472], [-8.785, 3.535, 8.472], [-11.507, -0.272, 8.472], [-14.724, -0.816, 8.472], [-7.424, 5.438, 7.027], [-10.641, 4.894, 7.027], [-5.939, -4.351, 7.027], [-13.363, 1.088, 7.027], [-16.58, 0.544, 7.027], [0.0, 0.0, 7.027], [-3.217, -0.544, 7.027], [-6.434, -1.088, 7.027], [-9.651, -1.632, 7.027], [-9.156, -4.894, 7.027], [-12.373, -5.438, 7.027], [-3.712, 2.719, 7.027], [-6.929, 2.175, 7.027], [-10.146, 1.632, 7.027], [-12.868, -2.175, 7.027], [-16.085, -2.719, 7.027]]}}, {"contact_thickness": "6 planes", "contact_strains": [0.0058, -0.0146], "area_A2": 172.26, "weight": 0.5, "values": {"electron_barrier_eV": 0.944, "hole_barrier_eV": 1.193, "work_function_of_slab_underside_eV": 3.965, "vacuum_level_change_on_adding_sheet_eV": 0.517, "rigid_work_of_separation_J_per_m2": 4.955, "spacing_between_outer_planes_A": 1.88}, "largest_force_eV_per_A": 0.037, "structure_from_learned_potential": {"cell_A": [[-7.919, 8.701, 0.0], [-11.878, -8.701, 0.0], [0.0, 0.0, 27.934]], "symbols": ["Sn", "Sn", "S", "S", "Sn", "Sn", "S", "S", "Sn", "Sn", "S", "S", "Sn", "Sn", "S", "S", "Sn", "Sn", "S", "S", "Sn", "Sn", "S", "S", "Sn", "Sn", "S", "S", "Sn", "Sn", "S", "S", "Sn", "Sn", "S", "S", "Sn", "Sn", "S", "S", "Ta", "Ta", "Ta", "Ta", "Ta", "Ta", "Ta", "Ta", "Ta", "Ta", "Ta", "Ta", "Ta", "Ta", "Ta", "Ta", "Ta", "Ta", "Ta", "Ta", "Ta", "Ta", "Ta", "Ta", "Ta", "Ta", "Ta", "Ta", "Ta", "Ta", "Ta", "Ta", "Ta", "Ta", "Ta", "Ta", "Ta", "Ta", "Ta", "Ta", "Ta", "Ta", "Ta", "Ta", "Ta", "Ta", "Ta", "Ta", "Ta", "Ta", "Ta", "Ta", "Ta", "Ta", "Ta", "Ta", "Ta", "Ta", "Ta", "Ta", "Ta", "Ta", "Ta", "Ta", "Ta", "Ta", "Ta", "Ta", "Ta", "Ta", "Ta", "Ta", "Ta", "Ta", "Ta", "Ta", "Ta", "Ta", "Ta", "Ta", "Ta", "Ta", "Ta", "Ta", "Ta", "Ta", "Ta", "Ta", "Ta", "Ta", "Ta", "Ta", "Ta", "Ta", "Ta", "Ta"], "positions_A": [[-25.194, 4.512, 17.081], [-21.455, 5.816, 20.109], [-23.645, 3.941, 20.456], [-22.31, 6.156, 17.151], [-18.919, 1.712, 17.008], [-16.788, 2.266, 19.873], [-18.684, 0.606, 19.413], [-16.57, 2.374, 17.146], [-18.946, 5.209, 16.695], [-17.13, 6.893, 20.511], [-19.987, 3.93, 20.773], [-19.054, 6.528, 18.858], [-19.374, 8.552, 16.996], [-17.009, 11.049, 20.129], [-19.19, 9.776, 19.454], [-18.578, 11.966, 16.961], [-14.739, -0.106, 17.277], [-13.203, 2.62, 19.676], [-14.829, 0.548, 19.775], [-13.629, 2.734, 17.066], [-15.726, 5.738, 16.746], [-13.449, 6.649, 20.934], [-15.378, 5.531, 19.237], [-12.793, 8.025, 17.039], [-16.192, 9.004, 16.746], [-13.659, 10.998, 19.954], [-15.96, 8.855, 19.295], [-13.172, 10.742, 17.148], [-12.446, 5.623, 17.191], [-9.685, 7.548, 19.892], [-11.5, 5.623, 19.615], [-9.323, 6.682, 16.046], [-9.921, 9.446, 17.284], [-9.893, 10.948, 20.38], [-12.448, 8.989, 20.767], [-10.088, 11.96, 17.163], [-8.26, 3.468, 17.479], [-5.734, 6.926, 19.224], [-7.919, 5.784, 19.456], [-6.031, 7.321, 16.11], [-5.942, -4.451, 15.181], [-9.129, -4.952, 15.16], [-12.517, -5.428, 15.251], [-0.031, -0.131, 15.091], [-3.314, -0.63, 15.12], [-6.348, -1.066, 15.119], [-9.683, -1.558, 15.006], [-12.948, -2.074, 15.166], [-15.942, -2.644, 15.158], [-3.672, 2.675, 15.319], [-6.824, 2.231, 15.229], [-10.2, 1.732, 15.148], [-13.289, 1.193, 15.226], [-16.63, 0.613, 15.27], [-7.418, 5.381, 15.122], [-10.631, 4.813, 15.099], [-15.22, 2.425, 13.501], [-10.544, -6.801, 13.558], [-1.874, 1.345, 13.56], [-9.283, 6.764, 13.394], [-4.594, -2.476, 13.474], [-7.798, -2.998, 13.48], [-11.04, -3.537, 13.493], [-14.216, -4.07, 13.494], [-5.506, 4.091, 13.564], [-5.071, 0.836, 13.474], [-8.268, 0.31, 13.481], [-11.524, -0.241, 13.458], [-14.735, -0.761, 13.515], [-17.918, -1.369, 13.441], [-8.767, 3.521, 13.492], [-12.023, 2.995, 13.44], [-16.58, 0.544, 11.853], [0.0, 0.0, 11.853], [-3.217, -0.544, 11.853], [-10.641, 4.894, 11.853], [-5.939, -4.351, 11.853], [-9.156, -4.894, 11.853], [-12.373, -5.438, 11.853], [-3.712, 2.719, 11.853], [-6.929, 2.175, 11.853], [-6.434, -1.088, 11.853], [-9.651, -1.632, 11.853], [-12.868, -2.175, 11.853], [-16.085, -2.719, 11.853], [-7.424, 5.438, 11.853], [-10.146, 1.632, 11.853], [-13.363, 1.088, 11.853], [-17.941, -1.36, 10.129], [-9.28, 6.798, 10.129], [-4.578, -2.447, 10.129], [-12.002, 2.991, 10.129], [-15.219, 2.447, 10.129], [-10.517, -6.798, 10.129], [-1.856, 1.36, 10.129], [-5.073, 0.816, 10.129], [-8.29, 0.272, 10.129], [-7.795, -2.991, 10.129], [-11.012, -3.535, 10.129], [-14.229, -4.079, 10.129], [-5.568, 4.079, 10.129], [-8.785, 3.535, 10.129], [-11.507, -0.272, 10.129], [-14.724, -0.816, 10.129], [-7.424, 5.438, 8.456], [-10.641, 4.894, 8.456], [-5.939, -4.351, 8.456], [-13.363, 1.088, 8.456], [-16.58, 0.544, 8.456], [0.0, 0.0, 8.456], [-3.217, -0.544, 8.456], [-6.434, -1.088, 8.456], [-9.651, -1.632, 8.456], [-9.156, -4.894, 8.456], [-12.373, -5.438, 8.456], [-3.712, 2.719, 8.456], [-6.929, 2.175, 8.456], [-10.146, 1.632, 8.456], [-12.868, -2.175, 8.456], [-16.085, -2.719, 8.456], [-8.785, 3.535, 7.0], [-12.002, 2.991, 7.0], [-15.219, 2.447, 7.0], [-14.724, -0.816, 7.0], [-17.941, -1.36, 7.0], [-9.28, 6.798, 7.0], [-4.578, -2.447, 7.0], [-7.795, -2.991, 7.0], [-11.012, -3.535, 7.0], [-10.517, -6.798, 7.0], [-1.856, 1.36, 7.0], [-5.073, 0.816, 7.0], [-8.29, 0.272, 7.0], [-11.507, -0.272, 7.0], [-14.229, -4.079, 7.0], [-5.568, 4.079, 7.0]]}, "structure_after_dft": {"cell_A": [[-7.919, 8.701, 0.0], [-11.878, -8.701, 0.0], [0.0, 0.0, 27.934]], "symbols": ["Sn", "Sn", "S", "S", "Sn", "Sn", "S", "S", "Sn", "Sn", "S", "S", "Sn", "Sn", "S", "S", "Sn", "Sn", "S", "S", "Sn", "Sn", "S", "S", "Sn", "Sn", "S", "S", "Sn", "Sn", "S", "S", "Sn", "Sn", "S", "S", "Sn", "Sn", "S", "S", "Ta", "Ta", "Ta", "Ta", "Ta", "Ta", "Ta", "Ta", "Ta", "Ta", "Ta", "Ta", "Ta", "Ta", "Ta", "Ta", "Ta", "Ta", "Ta", "Ta", "Ta", "Ta", "Ta", "Ta", "Ta", "Ta", "Ta", "Ta", "Ta", "Ta", "Ta", "Ta", "Ta", "Ta", "Ta", "Ta", "Ta", "Ta", "Ta", "Ta", "Ta", "Ta", "Ta", "Ta", "Ta", "Ta", "Ta", "Ta", "Ta", "Ta", "Ta", "Ta", "Ta", "Ta", "Ta", "Ta", "Ta", "Ta", "Ta", "Ta", "Ta", "Ta", "Ta", "Ta", "Ta", "Ta", "Ta", "Ta", "Ta", "Ta", "Ta", "Ta", "Ta", "Ta", "Ta", "Ta", "Ta", "Ta", "Ta", "Ta", "Ta", "Ta", "Ta", "Ta", "Ta", "Ta", "Ta", "Ta", "Ta", "Ta", "Ta", "Ta", "Ta", "Ta", "Ta", "Ta"], "positions_A": [[-25.554, 4.596, 17.286], [-21.491, 4.326, 19.684], [-23.046, 2.563, 20.886], [-22.472, 6.056, 17.102], [-19.227, 1.925, 17.217], [-16.872, 1.35, 20.0], [-18.156, -0.758, 19.291], [-16.81, 2.082, 17.266], [-18.945, 5.182, 16.784], [-17.12, 6.863, 20.474], [-19.776, 2.358, 19.71], [-19.054, 5.919, 19.166], [-19.412, 8.427, 16.743], [-17.325, 11.223, 19.674], [-19.256, 9.627, 19.113], [-19.591, 11.636, 15.987], [-14.698, -0.238, 17.141], [-13.285, 2.391, 19.703], [-14.659, 0.074, 19.603], [-14.134, 2.745, 17.243], [-15.721, 5.701, 16.763], [-13.448, 5.906, 21.02], [-15.394, 5.388, 19.294], [-12.771, 8.012, 17.141], [-16.138, 8.872, 16.722], [-13.603, 10.409, 20.13], [-15.984, 8.956, 19.224], [-13.255, 10.851, 17.225], [-12.335, 5.634, 17.268], [-8.551, 6.494, 19.405], [-11.554, 4.976, 19.551], [-9.35, 6.813, 16.05], [-10.151, 9.48, 17.316], [-9.885, 9.208, 20.246], [-12.524, 8.252, 20.733], [-10.165, 11.978, 17.144], [-8.66, 3.548, 16.913], [-5.204, 5.743, 20.092], [-7.431, 5.116, 21.101], [-6.053, 7.48, 16.035], [-5.882, -4.455, 15.257], [-9.138, -5.04, 15.187], [-12.624, -5.354, 15.177], [-0.078, 0.007, 15.094], [-3.338, -0.518, 15.102], [-6.278, -1.13, 15.124], [-9.669, -1.656, 14.977], [-13.007, -2.234, 15.114], [-16.048, -2.662, 15.122], [-3.779, 2.637, 15.298], [-6.765, 2.113, 15.189], [-10.02, 1.601, 14.973], [-13.385, 1.263, 15.206], [-16.626, 0.65, 15.161], [-7.417, 5.544, 15.1], [-10.562, 4.909, 15.085], [-15.219, 2.454, 13.502], [-10.563, -6.764, 13.525], [-1.883, 1.382, 13.495], [-9.298, 6.826, 13.416], [-4.576, -2.481, 13.474], [-7.788, -3.034, 13.506], [-11.019, -3.548, 13.494], [-14.284, -4.076, 13.456], [-5.56, 4.078, 13.549], [-5.074, 0.82, 13.455], [-8.248, 0.219, 13.461], [-11.53, -0.281, 13.473], [-14.729, -0.779, 13.507], [-17.932, -1.328, 13.423], [-8.721, 3.535, 13.485], [-11.98, 2.998, 13.418], [-16.58, 0.544, 11.866], [0.0, 0.0, 11.866], [-3.217, -0.544, 11.866], [-10.641, 4.894, 11.866], [-5.939, -4.351, 11.866], [-9.156, -4.894, 11.866], [-12.373, -5.438, 11.866], [-3.712, 2.719, 11.866], [-6.929, 2.175, 11.866], [-6.434, -1.088, 11.866], [-9.651, -1.632, 11.866], [-12.868, -2.175, 11.866], [-16.085, -2.719, 11.866], [-7.424, 5.438, 11.866], [-10.146, 1.632, 11.866], [-13.363, 1.088, 11.866], [-17.941, -1.36, 10.143], [-9.28, 6.798, 10.143], [-4.578, -2.447, 10.143], [-12.002, 2.991, 10.143], [-15.219, 2.447, 10.143], [-10.517, -6.798, 10.143], [-1.856, 1.36, 10.143], [-5.073, 0.816, 10.143], [-8.29, 0.272, 10.143], [-7.795, -2.991, 10.143], [-11.012, -3.535, 10.143], [-14.229, -4.079, 10.143], [-5.568, 4.079, 10.143], [-8.785, 3.535, 10.143], [-11.507, -0.272, 10.143], [-14.724, -0.816, 10.143], [-7.424, 5.438, 8.501], [-10.641, 4.894, 8.501], [-5.939, -4.351, 8.501], [-13.363, 1.088, 8.501], [-16.58, 0.544, 8.501], [0.0, 0.0, 8.501], [-3.217, -0.544, 8.501], [-6.434, -1.088, 8.501], [-9.651, -1.632, 8.501], [-9.156, -4.894, 8.501], [-12.373, -5.438, 8.501], [-3.712, 2.719, 8.501], [-6.929, 2.175, 8.501], [-10.146, 1.632, 8.501], [-12.868, -2.175, 8.501], [-16.085, -2.719, 8.501], [-8.785, 3.535, 7.048], [-12.002, 2.991, 7.048], [-15.219, 2.447, 7.048], [-14.724, -0.816, 7.048], [-17.941, -1.36, 7.048], [-9.28, 6.798, 7.048], [-4.578, -2.447, 7.048], [-7.795, -2.991, 7.048], [-11.012, -3.535, 7.048], [-10.517, -6.798, 7.048], [-1.856, 1.36, 7.048], [-5.073, 0.816, 7.048], [-8.29, 0.272, 7.048], [-11.507, -0.272, 7.048], [-14.229, -4.079, 7.048], [-5.568, 4.079, 7.048]]}}], "notes_on_the_results": {"notes": ["in the first cell, the atoms of the sheet's lowest plane lie from 1.58 to 2.20 Å over the contact's top plane, and the barriers are means over places that differ by up to 0.89 eV", "in the second cell, the atoms of the sheet's lowest plane lie from 1.59 to 2.18 Å over the contact's top plane, and the barriers are means over places that differ by up to 0.88 eV", "a bond in the sheet has changed by over 10%, so the barriers only say where the free sheet's edges would lie"]}, "run_times": ["starting structure from the learned potential PET-MAD, 2 runs (120 to 136 atoms): 127 to 144 s each on 16 vCPUs (Intel Xeon).", "r²SCAN+rVV10 relaxation in our DFT code, 6 runs (120 to 136 atoms): 504 to 5,589 s each on 60 vCPUs (AMD EPYC, Intel Xeon).", "r²SCAN+rVV10 single point in our DFT code, 2 runs (120 to 136 atoms): 308 to 477 s each on 60 vCPUs (AMD EPYC, Intel Xeon).", "r²SCAN+rVV10 single points on the whole and its two parts in our DFT code, 2 runs (120 to 136 atoms): 409 to 521 s each on 60 vCPUs (AMD EPYC, Intel Xeon)."]}